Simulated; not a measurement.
{"formula": "Ca2Ir5B4", "space_group": "Fmmm", "property": "optical response and colour of a metal", "method": {"name": "r²SCAN", "program": "dft", "known_error": "In our tests on 21 metals, its reflectance near 633 nm missed the measured one by 4 percentage points in the median, but by 19 to 28 in copper, TiN and AuAl₂, and in an earlier test by 38 in VN."}, "notes": ["The spectrum is that of independent particles, without local fields or spin–orbit coupling. The free electrons' damping isn't calculated, but taken as 0.1 eV. The transitions between bands are smeared by 0.1 eV, and their lifetimes, which would smooth peaks and dips, are left out.", "A reflectance is a flat surface's at normal incidence, and the colour is that of its mirror reflection in daylight. They and ε are means over polarisations. The film is free-standing and has that mean ε, and the sunlight is AM1.5G. The sphere is far smaller than the wavelength, and a value for a range is a mean over photon energy. The dip is the lowest clear local minimum from 390 to 750 nm, and its place is only rough.", "The lowest plasmon is taken as the first energy at which ε₁ rises through zero with an ε₂ under 2, or under 5 if that zero is sharp. The strongest peak of energy loss can lie far higher. Over 8 eV ε₁ often grazes zero, so the plasmon can be many eV wide, and another zero could have counted. Its energy hasn't been tested against measurement."], "values": {"unscreened_plasma_energy_of_free_electrons_eV": 3.51, "least_unscreened_plasma_energy_over_polarisations_eV": 3.09, "polarisation_of_plasmon_and_onset": "along c", "lowest_plasmon_eV": 11.09, "interband_onset_eV": null, "reflectance_percent": {"450 nm": 46, "550 nm": 47, "633 nm": 45, "650 nm": 45}, "permittivity_at_633_nm": {"ε1": 6.2, "ε2": 15}, "dip_in_reflectance": {"wavelength_nm": 630, "reflectance_percent": 45}, "interband_ε2": {"0.5 eV": 17, "0.75 eV": 12, "1 eV": 15, "1.25 eV": 19, "1.5 eV": 26, "2 eV": 15, "3 eV": 12, "5 eV": 7.8}, "colour_CIELAB": {"L*": 74, "a*": -3, "b*": 1, "C*": 4}, "sunlight_absorbed_by_an_opaque_piece_percent": 51, "daylight_through_a_10_nm_film_percent": 25, "width_of_hyperbolic_range_eV": 0.0, "absorption_of_a_small_sphere_in_water_um2_per_um3": {"400 to 700 nm": 15, "700 to 1350 nm": 4.7}, "mean_interband_ε2_from_800_to_2500_nm": 17}, "structure": {"cell": {"a": 5.499, "b": 9.816, "c": 11.273}, "sites": [["Ca", "8i", 0, 0, 0.3597], ["Ir", "4a", 0, 0, 0], ["Ir", "8e", 0.25, 0.25, 0], ["Ir", "8f", 0.25, 0.25, 0.25], ["B", "16m", 0, 0.1586, 0.1319]], "relaxed_in": "r²SCAN", "starting_structure": "a calculated one, made by putting other elements into a structure from the Materials Project or the Crystallography Open Database and relaxing it with the learned potential PET-OMat"}, "ground_state": {"method": "r²SCAN", "program": "dft", "energy_above_hull_meV_per_atom": 10, "magnetic_order": "none"}, "notes_on_the_results": {"notes": ["The free electrons' plasma energy is 3.51 eV (3.4 along a, 3.1 along b and 4.0 along c). The plasmon is given for light polarised along c, where the crystal conducts best. That polarisation's ε₁ first rises through zero at 0.85 eV, but with an ε₂ of 10 that is too damped to count as a plasmon. The lowest zero that is sharp, or has little loss, is the plasmon at 11.09 eV.", "Up to 8 eV, the mean ε₂ of the transitions between bands has local peaks of 26 at 1.5 eV and 19 at 2.4 eV. For light polarised along c, the ε₂ of the transitions between bands is already over 1 at 0.3 eV, the lowest energy that is looked at, so no onset is given. A clear window, in which it stays under 1 just above the plasmon, is looked for only where the plasmon lies under 5 eV.", "At 633 nm, depending on the polarisation, it reflects 46% along a, 47% along b and 41% along c, a contrast of 6 points.", "The absorption of a small sphere of it in water has no strong, clear peak between 0.5 and 5 eV, but rises to 45 μm² per μm³ by 5 eV. The sphere's plasmon needs ε₁ near −3.5 and a small ε₂.", "From 5.95 eV to 8 eV, the highest that is looked at, ε₁ is negative for one polarisation and positive for another, and that is the widest of several such stretches. But to count as hyperbolic it has to be larger in size than ε₂ in both, and no such range is 0.05 eV wide. Within that stretch it comes nearest at 7.32 eV, where ε is −0.33 + 5.6i along a, 2.4 + 6.8i along b and −1.5 + 6.3i along c."]}, "run_times": {"this_property": ["r²SCAN single point with independent-particle optics (11 atoms, 8×8×8 k-mesh, 142 bands, k·p interpolation between the k-points): 2.7 min on 4 vCPUs (AMD EPYC)."]}}